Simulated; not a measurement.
{"formula": "Fe3Se8", "space_group": "R-3", "property": "orbital make-up of the electronic states", "method": {"name": "r²SCAN, with Löwdin's projections of the states", "program": "our DFT code", "known_error": "In our tests on 61 crystals, our DFT code and VASP agreed within 0.05 eV on a centre and 1 point on a share nine times in ten, but another choice of orbitals often changes a share by 10 to 60% of itself, and typically moves a centre by 0.1 eV, or by 0.3 for an early metal's d and 0.7 for a metal's p."}, "notes": ["Our DFT code projects the states on free atoms' orbitals, made orthogonal by Löwdin's method, and our own script averages over energy, so counts and shares are approximate.", "A shell's centre is the mean energy of the middle 80% of its filled states, over all its element's atoms, and its marks are the means around their 10% and 90% points. Its count includes its share of the bonds, so a formally empty shell has one too.", "Energies are from the Fermi level, and states are counted down to −12 eV, or −17 for Se 4p. A shell may have gaps between its marks, so its centre is a mean and needn't be a level. Weight in a distant band can pull a mark far out, and the centre too.", "Densities of states are of both spins, and are converged to about 5%, except beside narrow peaks and in dips. Those at the Fermi level are averaged over about 0.1 eV, so beside a steep edge they take in its tail.", "The rest of the states lies in shells that aren't named, such as most elements' outer s, or in no orbital, as between the atoms. Most metals' empty p shells aren't projected on, so their neighbours' counts and shares take in part of that weight.", "These states are calculated without spin–orbit coupling, which would split Se 4p.", "The remaining notes are on the crystal's structure and ground state.", "Without a U, r²SCAN can turn an insulating sulfide or selenide with moments into a metal, as r²SCAN did GaV₄S₈ in our tests, though most such metals had no gap in HSE06 either.", "r²SCAN can give a metal moments that are too large, or that the real one lacks, and can choose the wrong order."], "caution": "The crystal's structure or ground state is in some doubt; see the notes after the results.", "values": {"filled_shells": {"Fe 3d": {"electrons_per_atom": 6.4, "centre_eV": -3.36, "lower_mark_eV": -5.1, "upper_mark_eV": -0.6}, "Se 4p": {"electrons_per_atom": 4.4, "centre_eV": -3.54, "lower_mark_eV": -6.4, "upper_mark_eV": -1.0}}, "states_at_the_fermi_level_per_eV_per_atom": 0.35, "mean_states_per_eV_per_atom_in_ranges_from_the_fermi_level": {"−1.5 to 0 eV": 0.65, "−0.3 to 0 eV": 0.44, "0 to 0.3 eV": 0.39, "0 to 1.5 eV": 0.54}, "shares_at_the_fermi_level_percent": {"Fe 3d": 51, "Se 4p": 45, "the rest": 4}, "states_at_the_fermi_level_per_eV_per_atom_of_its_element": {"Fe 3d": 0.66, "Se 4p": 0.22}}, "structure": {"cell": {"a": 8.701, "c": 10.538}, "sites": [["Fe", "9d", 0.5, 0, 0.5], ["Se", "6c", 0, 0, 0.1152], ["Se", "18f", 0.0179, 0.265, 0.3684]], "relaxed_in": "r²SCAN", "starting_structure": "a calculated one from the Alexandria database"}, "ground_state": {"method": "r²SCAN", "program": "our DFT code", "energy_above_hull_meV_per_atom": 66, "magnetic_order": "ferrimagnetic", "kind_of_order_is_decided_in_this_method": false}, "notes_on_the_results": {"notes": ["Within 1.5 eV of the Fermi level the density of states, per eV and atom and averaged over about 0.1 eV, is highest (0.80) at −1.40 eV. Within 1.5 eV of the Fermi level it is lowest (0.34) at −0.05 eV.", "The remaining notes are on the crystal's structure and ground state.", "The magnetic order is undecided, since the lowest states are too close to rank with confidence.", "In its magnetic order, a distortion strains the crystal by up to 0.3% and shifts atoms by up to 0.04 Å, which is averaged out in the structure that is given."]}, "run_times": {"this_property": ["Our DFT code, r²SCAN single point with density of states (11 atoms, 6×6×6 k-mesh, 11×11×11 k-mesh for the density of states, spin-polarised): 3.4 min on 16 vCPUs (AMD EPYC)."]}}